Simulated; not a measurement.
{"title": "On fluorinated bixbyite In₂O₃(111), with 3.4 F per nm², Sn(acac)₂ hands one acac to one In atom, and leaves with one of the surface's halogen atoms", "sort": "barrier of a ligand exchange", "process": "A model of a step in thermal atomic layer etching. Materials and reagents are varied systematically, so this pair needn't be a known or workable etch.", "equation": "F* + Sn(acac)₂ → acac* + SnF(acac)", "notation": "A star marks what is bound to the surface. Each gas is the one written molecule, though some would condense or form dimers, as those of Al and Ga do strongly. acac is acetylacetonate.", "surface": "fluorinated bixbyite In₂O₃(111), with 3.4 F per nm². The reacting atom is one of the top In atoms, chosen for its bonds to F. It starts with 3 O and 3 F as neighbours, of which no F is terminal. Only paths that hand the ligand to that atom were searched.", "series": [{"series": "On fluorides and fluorinated surfaces, Sn(acac)₂ hands one acac to a metal atom, and leaves with one of the surface's halogen atoms", "what_changes": "the surface", "here": "fluorinated bixbyite In₂O₃(111), with 3.4 F per nm²"}, {"series": "On fluorinated bixbyite In₂O₃(111), with 3.4 F per nm², a reagent hands one acac to one In atom, and leaves with one of the surface's halogen atoms", "what_changes": "the reagent", "here": "Sn(acac)₂"}], "method": {"slab": "The slab was cut from the bulk crystal, with 3 trilayers, of which the lowest is held. Some of the top layer's O were each exchanged for two F, at places that were sought with the learned potential PET-MAD and ranked in r²SCAN+rVV10. Its back has the same ending, which is held too. For this record DFT relaxed all but the 43 held atoms of the slab's 126 (In₄₈O₆₆F₁₂), in a periodic cell of 14.32 by 14.32 Å at 120° (1.78 nm²) that is 27.5 Å high.", "dft": "Plane-wave PAW DFT, with a cutoff of 570 eV (around which the plane waves fade out), a 2×2 mesh of k-points shifted from Γ by 0.5 and 0.5 of a step, Gaussian smearing of 0.02 eV and a dipole correction. Each gas is one molecule in a box, at the same cutoff. Structures were converged on r²SCAN+rVV10's own forces, to 0.03 eV/Å unless a doubt says otherwise, by our optimiser, in which a learned potential only chooses the next point. Each energy is then a single point with a search for lower electronic states, magnetic ones included. The values in HSE06-D3(BJ), rev-vdW-DF2 and RPBE are such single points on r²SCAN+rVV10's structures, and not those methods' own minima or saddles. RPBE has no dispersion term, so can put a state that dispersion binds, as it does a large adsorbed molecule, far too high.", "search": "Paths were searched with the potential PET-MAD (PET-MAD-S 1.6, learned from r²SCAN without spin), with D3(BJ) added. From 48 choices of reacting atoms it relaxed 295 poses with the bonds half made, tried to climb from 51 of them to saddles, and drove the bonds from 20 other starts, and found 22 paths, repeats included. The choices were of these sorts: Sn goes to a bridging F of the same In atom; Sn goes to a bridging F that isn't bonded to that In atom. 3 of the lowest paths were then tried in DFT. The record gives one that runs downhill from the gas if there is one, and otherwise the lowest, preferring those without side reactions. Each saddle has a negative curvature in DFT, and was followed down on both sides. A lower path, or another reaction altogether, may exist. Any barrier between the gas and the path's start wasn't searched for in DFT. Where a path's products lie above its saddle, it was ranked mostly by their energy in the potential. The potential also searched for deeper bound states, from about 30 starts in which the ligand had already passed. In r²SCAN+rVV10, none had a rise to the products over 0.1 eV above the path's largest.", "zero_point_terms": "They are harmonic, from the vibrations of 16 atoms at and around the reacting bonds, with all the others held. None is given for a value whose free molecule isn't wholly among those atoms.", "warnings": "The optimiser's points go through the program's interface for dynamics, which can warn of a trajectory's energy whenever the search jumps to an unrelated structure. A real change of electronic state at a given structure shows against its single point, and is then listed as a doubt."}, "known_errors": ["This sort missed our check against the temperatures at which chlorosilanes begin to exchange Cl for F on fluoride powders, which tests only an order. Over 14 cases, the path's highest point over the free reagent in r²SCAN+rVV10 put 16 of 22 like pairs (73%) in the measured order, where the mark was 75% and chance gives 50%. No other reagent or sort of surface was tested. Si(CH₃)₄, which doesn't react, lay above SiCl₄ on 5 of the 5 fluorides that have both values, where the mark was 5 of 6. No single step's measured barrier was found.", "A search with twice the effort and another seed led DFT to a highest saddle or a product over 0.1 eV lower in 8 of 28 repeated cases (by up to 1.19 eV), and to another sort of outcome in 3. On bare oxides alone, it found a lower one in 4 of 7. A finer k-mesh changed 14 cases' energies by 0.003 eV on average (0.4% of their mean size), and by at most 0.01.", "Molecules and crystals passed our check of the changes between like cases, against measured or tabulated enthalpies, which include the vibrations that these energies lack. r²SCAN+rVV10's mean errors, with their shares of the enthalpies' mean size, were 0.17 eV (5%) for 19 sublimations of halides, 0.10 eV (9%) for 13 gaseous dimers and adducts, 0.31 eV (33%) for 9 gas reactions that each exchange two to four F for Cl (half of it from InF₃ alone) and 0.33 eV (35%) for 4 reactions that form gaseous acetylacetonates. In the first two groups its values mostly lie above the enthalpies. On r²SCAN+rVV10's structures the four shares were 4, 8, 50 and 52% in HSE06-D3(BJ); 11, 10, 39 and 46% in rev-vdW-DF2; 43, 42, 41 and 53% in RPBE; 4, 5, 35 and 24% in ωB97M-V.", "Energies are electronic ones, extrapolated to no smearing, with no zero-point, thermal or entropy terms and no spin–orbit coupling. They hold for this slab and coverage, and the slab's size wasn't varied for this case."], "doubts": ["Some of these results are doubtful; see the notes after them."], "reacting_bonds": {"site_and_mechanism": "Sn goes to a bridging F of the same In atom", "bonds_to_form": ["O142–In102", "Sn127–F123"], "bonds_to_break": ["Sn127–O142", "Sn127–O148"], "bonds_free_to_break_or_stay": ["F123–In102"]}, "outcome": "Two saddles were found on the path. The step's largest rise is from the path's end to the products apart.", "values": [{"quantity": "barrier", "definition": "The energy of saddle 2 less that of the adsorbed complex. It's the path's largest rise from a minimum to a later saddle. The path itself starts 0.39 eV above the latter, and no barrier between those two was calculated.", "eV": {"HSE06-D3(BJ)": 0.93, "rev-vdW-DF2": 0.88, "RPBE": 1.28}, "zero_point_term_to_add_eV": {"r²SCAN+rVV10": -0.02}}, {"quantity": "saddle's energy from the gas", "definition": "The energy of saddle 2 less that of the reactants apart. It's negative where the saddle lies below the gas's level.", "eV": {"r²SCAN+rVV10": -0.67, "HSE06-D3(BJ)": -0.65, "rev-vdW-DF2": -0.21, "RPBE": 1.97}, "agreement": "The slab's 3 methods with dispersion agree on the sign, and span 0.46 eV, or 69% of r²SCAN+rVV10's value. RPBE, without dispersion, has the opposite sign to r²SCAN+rVV10."}, {"quantity": "reverse barrier", "definition": "The energy of saddle 2 less that of the path's end. It's the largest such rise on the way back from the path's end.", "eV": {"r²SCAN+rVV10": 1.39, "HSE06-D3(BJ)": 1.47, "rev-vdW-DF2": 1.18, "RPBE": 1.05}, "agreement": "The slab's 3 methods with dispersion span 0.29 eV, or 21% of r²SCAN+rVV10's value.", "zero_point_term_to_add_eV": {"r²SCAN+rVV10": -0.04}}, {"quantity": "largest rise", "definition": "Each method's own largest rise from one state to a later one, between the reactants and the products, among the states that it calculated. In r²SCAN+rVV10 it's from the path's end to the products apart.", "eV": {"r²SCAN+rVV10": 2.0, "HSE06-D3(BJ)": 1.92, "rev-vdW-DF2": 1.41, "RPBE": 1.97}, "agreement": "The slab's 3 methods with dispersion span 0.59 eV, or 30% of r²SCAN+rVV10's value."}, {"quantity": "adsorption energy", "definition": "The energy of the adsorbed complex less that of the reactants apart. It's negative where the gas binds. That state is a chemically bound adduct, with Sn127–O120 formed. Only places near the reacting sites were searched.", "eV": {"HSE06-D3(BJ)": -1.59, "rev-vdW-DF2": -1.09, "RPBE": 0.69}}, {"quantity": "reaction energy", "definition": "The energy of the products apart less that of the reactants apart. It's negative where the step releases energy. The surface after was relaxed from this path's end, and may not be in its lowest form.", "eV": {"r²SCAN+rVV10": -0.06, "HSE06-D3(BJ)": -0.2, "rev-vdW-DF2": 0.02, "RPBE": 0.59}, "agreement": "The slab's 3 methods with dispersion lie on both sides of zero, and span 0.22 eV. RPBE, without dispersion, has the opposite sign to r²SCAN+rVV10."}, {"quantity": "reaction energy before anything leaves", "definition": "The energy of the path's end less that of the reactants apart.", "eV": {"r²SCAN+rVV10": -2.06, "HSE06-D3(BJ)": -2.12, "rev-vdW-DF2": -1.39}}, {"quantity": "desorption energy of what leaves", "definition": "The energy of the products apart less that of the path's end. It includes the surface's relaxation afterwards, and no barrier to it was searched for.", "eV": {"r²SCAN+rVV10": 2.0, "HSE06-D3(BJ)": 1.92, "rev-vdW-DF2": 1.41, "RPBE": -0.32}, "agreement": "The slab's 3 methods with dispersion agree on the sign, and span 0.59 eV, or 30% of r²SCAN+rVV10's value. RPBE, without dispersion, has the opposite sign to r²SCAN+rVV10."}, {"quantity": "reaction energy once the surface has settled", "definition": "The same equation's energy, with the surface after in the lowest form that a separate search found for the ligand on that atom. It was relaxed by DFT, at a cutoff of 570 eV throughout, and no path to it was calculated. This record's doubts don't cover that form. In that form, 1 of the surface's own F has gone to a new site, and that state's energy includes this, on which the methods can differ much.", "eV": {"r²SCAN+rVV10": -0.55, "rev-vdW-DF2": -0.42, "RPBE": 0.17, "HSE06-D3(BJ)": -0.65, "ωB97M-V": -0.57}, "agreement": "The slab's 4 methods with dispersion agree on the sign, and span 0.23 eV, or 42% of r²SCAN+rVV10's value. RPBE, without dispersion, has the opposite sign to r²SCAN+rVV10."}], "rate_constants": {"about": "log₁₀ of rates in s⁻¹ over one saddle at one site, by harmonic transition-state theory. Each takes its method's energies, and r²SCAN+rVV10's quantum vibrations of the atoms that the zero-point terms cover, with those under 50 cm⁻¹ raised to that. The spread is that of the methods with dispersion. It isn't the whole error, since tunnelling, other paths, anharmonic motion and the other atoms' entropy are left out. None is given where a barrier is too low for the theory, or from a molecule that the method binds by under 3kT. They haven't been checked against measurements, and aren't rates of growth or etching.", "tables": [{"of": "From the adsorbed complex over saddle 2. The molecule can desorb instead, so this doesn't rank gases by how readily they react. The products lie above this saddle, so the whole step can be far slower.", "rates": [{"celsius": 150, "log10_per_second": {"r²SCAN+rVV10": 2.0, "HSE06-D3(BJ)": 1.8, "rev-vdW-DF2": 2.4, "RPBE": null}, "spread_in_decades": 0.6}, {"celsius": 250, "log10_per_second": {"r²SCAN+rVV10": 4.1, "HSE06-D3(BJ)": 3.9, "rev-vdW-DF2": 4.4, "RPBE": null}, "spread_in_decades": 0.5}, {"celsius": 350, "log10_per_second": {"r²SCAN+rVV10": 5.5, "HSE06-D3(BJ)": 5.3, "rev-vdW-DF2": 5.8, "RPBE": null}, "spread_in_decades": 0.5}]}, {"of": "Backwards from the path's end over saddle 2. The molecule can desorb instead, so this doesn't rank gases by how readily they react.", "rates": [{"celsius": 150, "log10_per_second": {"r²SCAN+rVV10": -3.4, "HSE06-D3(BJ)": -4.3, "rev-vdW-DF2": -0.8, "RPBE": null}, "spread_in_decades": 3.5}, {"celsius": 250, "log10_per_second": {"r²SCAN+rVV10": -0.2, "HSE06-D3(BJ)": -1.0, "rev-vdW-DF2": 1.8, "RPBE": null}, "spread_in_decades": 2.8}, {"celsius": 350, "log10_per_second": {"r²SCAN+rVV10": 1.9, "HSE06-D3(BJ)": 1.3, "rev-vdW-DF2": 3.6, "RPBE": null}, "spread_in_decades": 2.3}]}]}, "notes": ["The potential also found a route to the products apart with no saddle, whose top it puts at -0.1 eV, so the gas may be able to leave without crossing this one.", "The bond Sn127–F123 is already made at the path's start, so the reagent is chemically bound there, and any barrier to that bond's forming is unknown."], "states": {"about": "All of these are r²SCAN+rVV10's, unless a key names another method. An atom's number is its place in the cell, and a bonded neighbour is any atom within about 1.3 times the sum of the covalent radii, which at a saddle can be a mere contact. Energies count from the surface before the step, with any arriving gas far away. An imaginary wavenumber is from DFT's curvature along a direction that the optimiser's model gave, so its size is a lower limit. Stiff vibrations are the harmonic ones above 1300 cm⁻¹, of the atoms around the reacting bonds alone. A slab's gap and edges are those of the whole thin slab at its k-points, surface states and underside included, so they aren't the material's own. Those points omit Γ, so they can overstate even the slab's gap, and serve only to compare states. Where a molecule has no bound empty level, its LUMO is a state of its box. The dipole is the whole cell's, and is positive where its positive end is on top.", "in_order": [{"state": "the surface before the step", "is": "a minimum", "lengths_Å": {"F123–In102": 2.22}, "bonded_neighbours_Å": {"In102": "O85 2.11, O86 2.11, O84 2.11, F122 2.22, F123 2.22, F121 2.22", "F123": "In102 2.22, In110 2.29, In99 2.45"}, "bader_charges_e": {"In102": 2.03, "F123": -0.78}, "gap_eV": {"r²SCAN+rVV10": 1.99, "HSE06-D3(BJ)": 2.96}, "band_edges_from_the_vacuum_eV": {"r²SCAN+rVV10": {"highest_filled": -7.25, "lowest_empty": -5.26}, "HSE06-D3(BJ)": {"highest_filled": -7.94, "lowest_empty": -4.98}}, "dipole_e_Å": 0.04}, {"state": "the arriving gas", "is": "a molecule of SnC₁₀H₁₄O₄", "lengths_Å": {"Sn127–O142": 2.26, "Sn127–O148": 2.15}, "stiff_vibrations_per_cm": [1401, 1563], "bonded_neighbours_Å": {"Sn127": "O134 2.15, O148 2.15, O128 2.26, O142 2.26", "O142": "C143 1.26, Sn127 2.26", "O148": "C146 1.28, Sn127 2.15"}, "bader_charges_e": {"Sn127": 1.45, "O142": -1.24, "O148": -1.25}, "homo_lumo_gap_eV": {"r²SCAN+rVV10": 3.75, "HSE06-D3(BJ)": 4.62}}, {"state": "the adsorbed complex", "is": "a minimum off the path, the lowest that was found with the gas whole, which may lie at another site", "lengths_Å": {"Sn127–O142": 2.25, "Sn127–O148": 2.13, "Sn127–In110": 2.86, "Sn127–O120": 2.28}, "stiff_vibrations_per_cm": [1377, 1536], "bonded_neighbours_Å": {"In110": "O88 2.09, O91 2.13, O85 2.32, O120 2.41, F124 2.38, F123 2.44", "O120": "In101 2.08, In106 2.15, In110 2.41, Sn127 2.28", "Sn127": "O134 2.11, O148 2.13, O128 2.17, O142 2.25, O120 2.28", "O142": "C143 1.28, Sn127 2.25, In106 2.46", "O148": "C146 1.28, Sn127 2.13"}, "bader_charges_e": {"In110": 1.78, "O120": -1.27, "Sn127": 1.72, "O142": -1.24, "O148": -1.23, "sum over the atoms from the gas": 0.4}, "gap_eV": {"r²SCAN+rVV10": 1.15, "HSE06-D3(BJ)": 1.75}, "dipole_e_Å": 1.03, "other_bonds_since_the_reactants": "In106–O142 and O120–Sn127 formed"}, {"state": "the path's start", "is": "a minimum", "energy_eV": -1.19, "lengths_Å": {"O142–In102": 3.79, "Sn127–F123": 2.45, "Sn127–O142": 2.28, "Sn127–O148": 2.33, "F123–In102": 2.2}, "other_bonds_since_the_reactants": "In110–O148 formed"}, {"state": "saddle 1", "is": "a saddle", "energy_eV": -1.0, "lengths_Å": {"O142–In102": 2.49, "Sn127–F123": 2.36, "Sn127–O142": 2.53, "Sn127–O148": 2.25, "F123–In102": 2.29}, "angles_deg": {"Sn127–O142–In102": 108, "F123–In102–O142": 65, "O142–Sn127–F123": 63, "O148–Sn127–F123": 66, "In102–F123–Sn127": 122}, "imaginary_wavenumber_per_cm": 27, "stiff_vibrations_per_cm": [1318, 1500], "bonded_neighbours_Å": {"In102": "O85 2.12, O86 2.14, O84 2.16, O142 2.49, F121 2.23, F123 2.29, F122 2.38", "F123": "In99 2.16, In102 2.29, In110 2.59, Sn127 2.36", "Sn127": "O128 2.18, O134 2.22, O148 2.25, O142 2.53, F123 2.36", "O142": "C143 1.27, In102 2.49, Sn127 2.53", "O148": "C146 1.31, Sn127 2.25, In110 2.34"}, "bader_charges_e": {"In102": 2.03, "F123": -0.8, "Sn127": 1.51, "O142": -1.25, "O148": -1.25}, "gap_eV": {"r²SCAN+rVV10": 1.65, "HSE06-D3(BJ)": 2.34}, "dipole_e_Å": 1.14, "other_bonds_since_the_reactants": "In110–O148 formed"}, {"state": "intermediate 1", "is": "a minimum", "energy_eV": -1.01, "lengths_Å": {"O142–In102": 2.31, "Sn127–F123": 2.36, "Sn127–O142": 2.62, "Sn127–O148": 2.23, "F123–In102": 2.36}, "other_bonds_since_the_reactants": "In110–O148 formed"}, {"state": "saddle 2", "is": "a saddle", "energy_eV": -0.67, "lengths_Å": {"O142–In102": 2.13, "Sn127–F123": 2.23, "Sn127–O142": 3.87, "Sn127–O148": 2.67, "F123–In102": 2.65}, "angles_deg": {"Sn127–O142–In102": 103, "F123–In102–O142": 61, "O142–Sn127–F123": 37, "O148–Sn127–F123": 58, "In102–F123–Sn127": 160}, "imaginary_wavenumber_per_cm": 72, "stiff_vibrations_per_cm": [1355, 1566], "bonded_neighbours_Å": {"In102": "O85 2.11, O86 2.12, O142 2.13, O84 2.14, F121 2.28", "F123": "In99 2.07, Sn127 2.23", "Sn127": "F123 2.23, O128 2.25, O134 2.26", "O142": "C143 1.26, In102 2.13", "O148": "C146 1.30, In110 2.17"}, "bader_charges_e": {"In102": 2.01, "F123": -0.79, "Sn127": 1.53, "O142": -1.24, "O148": -1.25}, "gap_eV": {"r²SCAN+rVV10": 1.74, "HSE06-D3(BJ)": 2.47}, "dipole_e_Å": 1.25, "other_bonds_since_the_reactants": "In98–O128 and In110–O148 formed, and In110–F123 parted"}, {"state": "the path's end", "is": "a minimum", "energy_eV": -2.06, "lengths_Å": {"O142–In102": 2.16, "Sn127–F123": 2.05, "Sn127–O142": 4.61, "Sn127–O148": 4.32, "F123–In102": 4.07}, "stiff_vibrations_per_cm": [1347, 1573], "bonded_neighbours_Å": {"In102": "O86 2.08, O85 2.11, O84 2.11, O142 2.16, F121 2.24, F122 2.30", "F123": "Sn127 2.05, In99 2.24", "Sn127": "F123 2.05, O114 2.22, O134 2.25, O128 2.27", "O142": "C143 1.31, In102 2.16, In110 2.35", "O148": "C146 1.26, In110 2.10"}, "bader_charges_e": {"In102": 2.0, "F123": -0.77, "Sn127": 1.49, "O142": -1.25, "O148": -1.23}, "gap_eV": {"r²SCAN+rVV10": 1.72, "HSE06-D3(BJ)": 2.4}, "dipole_e_Å": 1.09, "other_bonds_since_the_reactants": "In98–O128, In110–O142, In110–O148 and O114–Sn127 formed, and In110–F123 and In110–F124 parted"}, {"state": "the surface after the step", "is": "a minimum", "lengths_Å": {"O142–In102": 2.23}, "stiff_vibrations_per_cm": [1313, 1535], "bonded_neighbours_Å": {"In102": "O86 2.09, O85 2.10, O84 2.11, O142 2.23, F121 2.23, F122 2.25", "O142": "C143 1.32, In102 2.23, In110 2.34", "O148": "C146 1.27, In110 2.25"}, "bader_charges_e": {"In102": 2.0, "O142": -1.27, "O148": -1.24}, "gap_eV": {"r²SCAN+rVV10": 1.93, "HSE06-D3(BJ)": 2.9}, "band_edges_from_the_vacuum_eV": {"r²SCAN+rVV10": {"highest_filled": -6.56, "lowest_empty": -4.63}, "HSE06-D3(BJ)": {"highest_filled": -7.26, "lowest_empty": -4.36}}, "dipole_e_Å": 0.63, "other_bonds_since_the_reactants": "In110–O142 and In110–O148 formed, and In110–F124 parted"}, {"state": "the leaving gas", "is": "a molecule of SnC₅H₇O₂F", "lengths_Å": {"Sn127–F123": 1.96}, "bonded_neighbours_Å": {"F123": "Sn127 1.96", "Sn127": "F123 1.96, O128 2.13, O134 2.13"}, "bader_charges_e": {"F123": -0.76, "Sn127": 1.44}, "homo_lumo_gap_eV": {"r²SCAN+rVV10": 3.84, "HSE06-D3(BJ)": 4.66}}]}, "structures": {"about": "Positions in Å of the reacting groups and the atoms that hold them, with the vacuum along +z. The minima and saddles are r²SCAN+rVV10's. The slab is periodic in its plane, so two bonded atoms may be printed a cell apart.", "the path's start": "O84 15.98 1.02 12.25; O85 14.36 -1.93 12.36; O86 12.63 0.96 12.28; In98 19.71 -2.71 12.99; In99 17.84 -0.04 13.09; In102 14.32 0.03 13.11; In110 15.92 -3.16 13.63; O114 19.73 -0.75 13.70; F121 14.36 1.90 14.30; F122 12.63 -0.89 14.30; F123 16.02 -0.70 14.30; Sn127 16.30 -0.67 16.74; O128 18.10 -1.89 16.12; C129 18.67 -2.80 16.79; C130 19.93 -3.36 16.17; C131 18.23 -3.34 18.01; C132 17.13 -2.93 18.76; C133 16.81 -3.64 20.04; O134 16.34 -1.96 18.48; H135 20.55 -3.90 16.89; H136 20.50 -2.54 15.74; H137 19.62 -4.07 15.39; H138 18.82 -4.15 18.42; H139 16.92 -2.95 20.87; H140 17.43 -4.52 20.20; H141 15.76 -3.94 20.02; O142 14.02 -0.57 16.85; C143 13.19 -1.49 17.09; C144 11.81 -1.06 17.49; C145 13.50 -2.87 17.05; C146 14.63 -3.40 16.47; C147 14.91 -4.87 16.61; O148 15.52 -2.67 15.84; H149 11.77 -0.97 18.58; H150 11.06 -1.79 17.19; H151 11.59 -0.09 17.06; H152 12.78 -3.56 17.46; H153 15.28 -5.05 17.62; H154 15.69 -5.19 15.92; H155 14.00 -5.45 16.48", "saddle 1": "O84 15.96 1.00 12.31; O85 14.38 -1.88 12.46; O86 12.70 0.93 12.36; In98 19.71 -2.71 12.97; In99 17.89 0.00 13.04; In102 14.35 0.03 13.38; In110 15.93 -3.17 13.59; O114 19.74 -0.74 13.70; F121 14.38 2.04 14.34; F122 12.42 -1.06 14.25; F123 16.30 -0.72 14.33; Sn127 16.60 -0.79 16.67; O128 18.28 -2.05 16.07; C129 18.84 -3.00 16.71; C130 20.06 -3.59 16.06; C131 18.43 -3.52 17.94; C132 17.34 -3.10 18.71; C133 17.04 -3.81 20.00; O134 16.56 -2.13 18.43; H135 20.66 -4.20 16.73; H136 20.68 -2.78 15.65; H137 19.71 -4.23 15.24; H138 19.01 -4.35 18.33; H139 17.22 -3.11 20.83; H140 17.65 -4.70 20.15; H141 15.99 -4.07 20.04; O142 14.27 -0.27 15.84; C143 13.38 -0.89 16.52; C144 12.14 -0.14 16.92; C145 13.53 -2.23 16.93; C146 14.55 -3.06 16.50; C147 14.55 -4.52 16.84; O148 15.58 -2.61 15.83; H149 12.22 0.14 17.98; H150 11.25 -0.75 16.81; H151 12.05 0.78 16.34; H152 12.74 -2.67 17.52; H153 14.71 -4.62 17.92; H154 15.36 -5.02 16.33; H155 13.59 -4.98 16.60", "saddle 2": "O84 15.99 1.02 12.30; O85 14.40 -1.87 12.49; O86 12.72 0.91 12.39; In98 19.69 -2.76 13.08; In99 17.95 0.11 12.91; In102 14.40 0.06 13.36; In110 15.95 -3.18 13.57; O114 19.67 -0.73 13.86; F121 14.40 2.12 14.32; F122 12.28 -1.14 14.37; F123 16.75 -0.53 14.46; Sn127 18.26 -1.02 16.03; O128 19.41 -2.88 15.49; C129 19.77 -3.84 16.28; C130 20.75 -4.83 15.73; C131 19.35 -4.04 17.59; C132 18.41 -3.29 18.31; C133 18.02 -3.74 19.69; O134 17.85 -2.23 17.90; H135 21.41 -5.22 16.51; H136 21.36 -4.37 14.95; H137 20.19 -5.68 15.32; H138 19.77 -4.90 18.09; H139 18.29 -2.96 20.41; H140 18.49 -4.67 19.98; H141 16.94 -3.84 19.73; O142 14.49 -0.35 15.44; C143 13.90 -0.83 16.44; C144 12.76 -0.06 17.05; C145 14.27 -2.06 17.03; C146 15.26 -2.91 16.56; C147 15.36 -4.31 17.08; O148 16.10 -2.55 15.64; H149 13.05 0.31 18.04; H150 11.89 -0.70 17.18; H151 12.50 0.79 16.42; H152 13.66 -2.41 17.86; H153 14.91 -4.41 18.07; H154 16.39 -4.65 17.05; H155 14.79 -4.94 16.39", "the path's end": "O84 15.98 0.91 12.37; O85 14.27 -1.88 12.27; O86 12.62 0.94 12.27; In98 19.73 -2.78 13.09; In99 17.83 -0.02 13.12; In102 14.24 0.02 13.18; In110 15.75 -3.02 13.43; O114 19.79 -0.69 13.77; F121 14.31 1.97 14.29; F122 12.48 -0.91 14.33; F123 17.67 -0.59 15.28; Sn127 19.60 -0.62 15.98; O128 19.92 -2.79 15.40; C129 20.29 -3.70 16.26; C130 21.06 -4.87 15.74; C131 20.00 -3.64 17.61; C132 19.10 -2.74 18.22; C133 18.75 -2.95 19.66; O134 18.58 -1.74 17.64; H135 21.65 -5.35 16.52; H136 21.72 -4.56 14.93; H137 20.30 -5.58 15.39; H138 20.39 -4.44 18.22; H139 19.53 -2.50 20.28; H140 18.70 -4.01 19.92; H141 17.81 -2.45 19.89; O142 15.20 -1.14 14.73; C143 15.02 -1.13 16.03; C144 14.44 0.11 16.62; C145 15.38 -2.17 16.85; C146 16.08 -3.33 16.48; C147 16.35 -4.40 17.49; O148 16.51 -3.56 15.32; H149 15.10 0.95 16.42; H150 14.31 0.01 17.69; H151 13.47 0.34 16.16; H152 15.15 -2.05 17.90; H153 16.30 -4.03 18.51; H154 17.30 -4.88 17.26; H155 15.58 -5.17 17.38"}, "notes_on_the_results": {"doubts": ["Another proposed path, which might be lower, came to nothing in DFT. A fragment took another site first.", "In the adsorbed complex, from which the barrier counts, the gas is bonded to In106 and O120 and not to the reacting site. In r²SCAN+rVV10 0.39 eV of that value is its move from there to the path's start.", "This path leaves the surface 0.49 eV above its lowest form, so its reaction energy, and any rise to its products, overstate what the exchange has to cost."]}, "run_times": ["search for a molecule's low forms with the learned potential OrbMol-v2, 2 runs (16 to 29 atoms): 108 to 932 s each on 8 vCPUs (AMD EPYC).", "search for the step's paths with the learned potential PET-MAD and D3(BJ) (155 atoms): 20,153 s on 16 vCPUs (AMD EPYC).", "r²SCAN+rVV10 relaxation, with the learned potential PET-MAD choosing the steps, 12 runs (126 to 155 atoms): 103 to 870 s each on 16 vCPUs (AMD EPYC, Intel Xeon).", "r²SCAN+rVV10 single point, with a search for lower electronic states, 17 runs (126 to 155 atoms): 194 to 719 s each on 16 vCPUs (AMD EPYC, Intel Xeon).", "r²SCAN+rVV10 relaxation of a molecule in the DFT code, with the learned potential PET-MAD choosing the steps, 2 runs (29 atoms): 73 to 370 s each on 16 vCPUs (AMD EPYC).", "r²SCAN+rVV10 single point of a molecule in the DFT code, with a search for lower electronic states, 2 runs (29 atoms): 47 s each on 16 vCPUs (AMD EPYC).", "r²SCAN+rVV10 search for saddles and their ends in the DFT code, with the learned potential PET-MAD choosing the steps (155 atoms): 21,576 s on 16 vCPUs (AMD EPYC).", "r²SCAN+rVV10 relaxation of a molecule in the DFT code, with the learned potential PET-MAD choosing the steps, 2 runs (16 atoms): 56 to 85 s each on 8 vCPUs (AMD EPYC, Intel Xeon).", "r²SCAN+rVV10 single point of a molecule in the DFT code, with a search for lower electronic states, 3 runs (16 atoms): 37 to 54 s each on 8 vCPUs (AMD EPYC).", "rev-vdW-DF2 single point of a molecule in the DFT code, with a search for lower electronic states, 2 runs (29 atoms): 32 to 41 s each on 16 vCPUs (AMD EPYC).", "RPBE single point of a molecule in the DFT code, with a search for lower electronic states, 2 runs (29 atoms): 17 to 22 s each on 16 vCPUs (AMD EPYC, Intel Xeon).", "HSE06-D3(BJ) single point of a molecule in the DFT code, with a search for lower electronic states, 4 runs (16 to 29 atoms): 10 to 19 s each on one H200.", "rev-vdW-DF2 single point of a molecule in the DFT code, with a search for lower electronic states, 2 runs (16 atoms): 34 to 44 s each on 8 vCPUs (AMD EPYC).", "RPBE single point of a molecule in the DFT code, with a search for lower electronic states, 2 runs (16 atoms): 20 to 27 s each on 8 vCPUs (AMD EPYC).", "rev-vdW-DF2 single point, with a search for lower electronic states, 2 runs (126 to 139 atoms): 174 to 178 s each on 16 vCPUs (AMD EPYC).", "RPBE single point, with a search for lower electronic states, 2 runs (126 to 139 atoms): 143 to 196 s each on 16 vCPUs (AMD EPYC).", "HSE06-D3(BJ) single point, with a search for lower electronic states, 2 runs (126 to 139 atoms): 31 to 39 s each on one H200.", "rev-vdW-DF2 single points on 5 structures in the DFT code, with a search for lower electronic states (155 atoms): 4,504 s on 16 vCPUs (Intel Xeon).", "RPBE single points on 5 structures in the DFT code, with a search for lower electronic states (155 atoms): 1,778 s on 16 vCPUs (AMD EPYC).", "HSE06-D3(BJ) single points on 5 structures in the DFT code, with a search for lower electronic states (155 atoms): 218 s on one H100.", "r²SCAN+rVV10 force constants by finite differences in the DFT code, 7 runs (29 to 155 atoms): 400 to 4,667 s each on 16 vCPUs (AMD EPYC, Intel Xeon).", "r²SCAN+rVV10 force constants by finite differences in the DFT code (16 atoms): 155 s on 8 vCPUs (AMD EPYC).", "search for bound states with the learned potential PET-MAD and D3(BJ) (155 atoms): 423 s on 16 vCPUs (AMD EPYC).", "ωB97M-V single point, with a search for lower electronic states, 2 runs (126 to 139 atoms): 99 to 117 s each on one H200.", "search for low forms with the learned potential PET-MAD and D3(BJ) (139 atoms): 2,669 s on 16 vCPUs (AMD EPYC).", "r²SCAN+rVV10 relaxation of a molecule in the DFT code, with the learned potential OrbMol-v2 choosing the steps, 2 runs (16 to 29 atoms): 28 to 823 s each on 16 vCPUs (AMD EPYC).", "ωB97M-V single point of a molecule in the DFT code, with a search for lower electronic states, 2 runs (16 to 29 atoms): 23 to 29 s each on one H200."]}